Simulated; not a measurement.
{"formula": "HfMnZn11", "space_group": "C2/m", "property": "magnetic ground state among collinear orders", "method": {"name": "r²SCAN", "program": "dft", "known_error": "On metals of V to Ni other than oxides and halides in our tests, it told rightly whether a magnet has a net moment or is an antiferromagnet in 82 of 96, made strong magnets' net moments 14% too large on average, and gave moments to 13 of 22 that have no magnetic order. Its competing phases and elements may have used any of our builds. Put on one zero, their energies agreed within 0.13 meV per atom in nine of ten, but about one magnetic run in fifty ended in another state."}, "notes": ["The moments are spins alone, and a site's is that within a sphere whose radius is about 0.4 of its atom's shortest bond.", "The values with spin–orbit coupling rest on a further run, with no atom moved and the spins started along c. All the others leave it out.", "Plain r²SCAN's moments in the antiferromagnetic metals that we tested were about right where the measured ones are large, but 1 to 2 μB too high where those are about 2 μB or less. Plain r²SCAN also gives moments, small or large, to many metals that have no magnetic order."], "caution": "Some of these results are doubtful; see the notes after them.", "values": {"magnetic_order": "antiferromagnetic", "kind_of_order_is_decided_in_this_method": true, "net_moment_μB_per_formula_unit": 0.0, "site_moments_μB": {"Mn": [3.5, -3.5]}, "with_spin_orbit": {"sizes_of_spin_moments_μB": {"Mn": 3.5}}, "without_it_on_the_same_k_points": {"sizes_of_spin_moments_μB": {"Mn": 3.5}}, "list_of_orders": [{"order": "the ground state's order (spins opposed in none of the Mn–Mn pairs at 5.15 Å, all at 6.58 Å and all at 6.59 Å)", "energy_meV_per_magnetic_atom": -45}, {"order": "parallel spins", "energy_meV_per_magnetic_atom": 0}, {"order": "spins opposed in all of the Mn–Mn pairs at 5.15 Å, none at 6.58 Å and half at 6.59 Å", "energy_meV_per_magnetic_atom": 0.2}, {"order": "spins opposed in all of the Mn–Mn pairs at 5.15 Å, all at 6.58 Å and half at 6.59 Å", "energy_meV_per_magnetic_atom": 12.9}]}, "structure": {"cell": {"a": 5.139, "b": 12.164, "c": 6.56, "beta": 112.29}, "sites": [["Hf", "2a", 0, 0, 0], ["Mn", "2c", 0, 0, 0.5], ["Zn", "2d", 0, 0.5, 0.5], ["Zn", "4e", 0.25, 0.25, 0], ["Zn", "8j", 0.1064, 0.3936, 0.212], ["Zn", "8j", 0.1676, 0.174, 0.3501]], "relaxed_in": "r²SCAN", "starting_structure": "a calculated one from the Alexandria database"}, "ground_state": {"method": "r²SCAN", "program": "dft", "energy_above_hull_meV_per_atom": 31}, "notes_on_the_results": {"notes": ["By their coarse meshes of k-points, the list's energies can be several meV off.", "Spins are parallel out to 5.14 Å, and opposed in all of the Mn–Mn pairs at 6.56 Å and in all at 6.60 Å.", "This is the lowest state found from six collinear starts. The list's distances and energies, per Mn, are from rougher runs with fewer k-points, on the structure relaxed from parallel spins. With the two compared states relaxed and with the full k-points, this state lies 39 meV per Mn below parallel spins. The list leaves out further states, from +27 up."]}}